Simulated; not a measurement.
{"formula": "ScNb3Mn8", "space_group": "Cm", "property": "plasma frequency and Fermi velocity", "method": {"name": "r²SCAN", "program": "The DFT code and BoltzTraP2 26.3.1", "known_error": "In our tests on 28 metals, its plasma frequencies missed the measured ones by 13% in the median and were mostly too high, most of all in the magnets Fe and FeSn, at 1.7 and 2.6 times the measured."}, "notes": ["BoltzTraP2 interpolated the bands from 430 irreducible k-points. The sums over the Fermi surface are at 300 K, without spin–orbit coupling. The plasma frequency is Drude's, unscreened. All electrons are taken to have one mean free path λ, which isn't calculated. Correlations that make electrons heavier are left out.", "These are the figures of the magnetic order that is given, and can change much with that order.", "The remaining notes are on the crystal's structure and ground state.", "A non-collinear magnetic order, of which none was calculated, may be lower.", "r²SCAN can give a metal moments that are too large, or that the real one lacks, and can choose the wrong order.", "r²SCAN's large moments on Mn made several metals' volumes over 5% too large in our tests."], "caution": "The crystal's structure or ground state is in some doubt; see the notes after the results.", "structure": {"cell": {"a": 8.691, "b": 5.146, "c": 8.105, "beta": 90.3}, "sites": [["Sc", "2a", 0, 0, 0], ["Nb", "2a", 0.0129, 0, 0.3701], ["Nb", "2a", 0.3193, 0, 0.8546], ["Nb", "2a", 0.3268, 0, 0.5047], ["Mn", "2a", 0.4895, 0, 0.1943], ["Mn", "2a", 0.6578, 0, 0.9335], ["Mn", "2a", 0.6698, 0, 0.4344], ["Mn", "2a", 0.8358, 0, 0.6851], ["Mn", "4b", 0.0756, 0.2474, 0.6797], ["Mn", "4b", 0.2523, 0.2467, 0.1826]], "relaxed_in": "r²SCAN", "starting_structure": "a calculated one from the Alexandria database"}, "values": {"plasma_frequency_eV": 1.53, "rms_fermi_velocity_1e5_m_per_s": 1.35, "resistivity_times_mean_free_path_1e-16_ohm_m2": 31.0, "lowest_plasma_frequency_eV": 1.06, "highest_plasma_frequency_eV": 1.89, "resistivity_times_mean_free_path_along_best_axis_1e-16_ohm_m2": 21.8, "resistivity_times_mean_free_path_along_worst_axis_1e-16_ohm_m2": 63.1}, "ground_state": {"method": "r²SCAN", "program": "dft", "energy_above_hull_meV_per_atom": 7, "magnetic_order": "antiferromagnetic"}, "notes_on_the_results": {"notes": ["The plasma frequency is 1.89 eV along c, 1.54 along b and 1.06 normal to the bc plane, with a root mean square of 1.53. On their own k-mesh, these sums have 0.74 states per eV and atom at the Fermi level.", "The resistivity times λ is 21.8 × 10⁻¹⁶ Ω m² at 2° from c, 28.4 along b and 63.1 at 2° from the normal to the bc plane, with a harmonic mean of 31.0.", "The remaining notes are on the crystal's structure and ground state.", "The crystal's relaxation began in space group P3m1 with 12 atoms in the primitive cell, and didn't keep that symmetry.", "Against the structure on which the magnetic orders were first compared, the lowest one's relaxation strains the crystal by up to 2.3% and shifts atoms by up to 0.16 Å."]}, "run_times": {"this_property": ["r²SCAN single point with band energies, 8 runs (24 atoms, 240 k-points, spin-polarised): from 93 s (bands at 70 k-points) to 3.7 min (bands at 215 k-points) on 16 vCPUs (AMD EPYC), summing to 24 min.", "BoltzTraP2, band interpolation and Boltzmann transport, 3 runs (24 atoms, 26 bands): from 5 s (70 irreducible k-points) to 7 s (430 irreducible k-points) on 4 vCPUs (AMD EPYC), summing to 17 s.", "Together these used 6.5 vCPU-hours."]}}